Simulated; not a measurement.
{"formula": "HgNF", "space_group": "P2_1/c", "property": "effective masses", "method": {"name": "r²SCAN+rVV10 without spin–orbit coupling or phonons, as the bare bands' conductivity masses, averaged over each edge's carriers at 300 K", "program": "The DFT code and BoltzTraP2 26.3.1", "known_error": "In our tests against HSE06 with spin–orbit coupling, r²SCAN's mean masses were 8% off for the electrons of 12 semiconductors and 13% off for the holes of nine, which were mostly too light."}, "notes": ["The layers lie in the bc plane.", "A carrier's mass is the harmonic mean over directions.", "The distance to the next band is the least at one k-point, among the states within 0.1 eV of the edge.", "Coordinates of k are in the reciprocal axes of the conventional cell.", "The remaining notes are on the crystal's structure and ground state.", "The gap in r²SCAN+rVV10 is typically 20 to 30% too narrow, by our tests."], "values": {"electron_mass_mₑ": 0.74, "electron_masses_by_direction_mₑ": {"along c": 0.37, "along b": 0.73, "normal to the bc plane": 38}, "electron_mass_within_layers_mₑ": 0.49, "electron_density_of_states_mass_mₑ": 1.8, "effective_density_of_conduction_states_at_300_K_per_cm3": 6.1e+19, "conduction_bottom_at": "Γ", "distance_to_the_next_conduction_band_eV": 1.16, "hole_mass_mₑ": 1.2, "hole_masses_by_direction_mₑ": {"along b": 0.46, "at 14° from c": 3.5, "at 14° from the normal to the bc plane": 9.8}, "hole_mass_within_layers_mₑ": 0.81, "hole_density_of_states_mass_mₑ": 4.1, "effective_density_of_valence_states_at_300_K_per_cm3": 2.1e+20, "valence_top_at": "near k = (0.04, 0.46, 0.03)", "distance_to_the_next_valence_band_eV": 0.0}, "structure": {"cell": {"a": 6.725, "b": 3.563, "c": 10.895, "beta": 114.21}, "sites": [["Hg", "4e", 0.054, 0.1686, 0.1118], ["N", "4e", 0.4587, -0.0225, 0.5334], ["F", "4e", 0.1794, 0.5787, 0.268]], "relaxed_in": "r²SCAN+rVV10", "starting_structure": "a calculated one from the Alexandria database"}, "ground_state": {"method": "r²SCAN+rVV10", "program": "dft", "energy_above_hull_meV_per_atom": 101, "magnetic_order": "none"}, "run_times": {"this_property": ["r²SCAN+rVV10 single point with band energies, 6 runs (12 atoms, 48 k-points): from 6 s (bands at 65 k-points) to 16 s (bands at 320 k-points) on 16 vCPUs (Intel Xeon), summing to 72 s.", "r²SCAN+rVV10 single point with band energies (12 atoms, 48 k-points, bands at 2 k-points): 6 s on 4 vCPUs (Intel Xeon).", "BoltzTraP2, band interpolation and Boltzmann transport (12 atoms, 3 bands, 698 irreducible k-points): 30 s on 4 vCPUs (AMD EPYC).", "Together these used 22 vCPU-minutes."]}}